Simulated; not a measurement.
{"material": "amorphous Si₂₃Se₇₇", "family": "selector and phase-change alloys", "design": {"base": "Se", "second": "Si", "second_percent": 23, "third": null, "third_percent": 0, "fourth": null, "fourth_percent": 0}, "nominal_atomic_percent": {"Se": 77.0, "Si": 23.0}, "method": "One cell of this glass, which learned potentials quenched from the melt and DFT then relaxed. One cell's values scatter about the glass's. The melts were cooled under a load, which was chosen to bring six trial glasses near their measured densities. So fast a quench leaves more disorder than a real glass has, and the composition may really crystallise or unmix. VASP then calculated the cells in r²SCAN+rVV10 at one k-point, without spin. A cell counts as relaxed if no force is over 0.15 eV/Å. A learned potential proposes how the ions follow a strain or a field, and directions in which it slides are pinned. That can leave one cell's modulus a fifth too high. The moduli are Voigt's averages, an upper bound. Neighbours are counted within 0.4 Å of the sum of their covalent radii but not across four-membered rings, and their means are over the atoms. The mean bond length averages each kind of bond's median. The formation energy is from the elements' crystals and molecules, whose runs had their own cutoff and k-meshes, with no correction. The electrons' responses are plain r²SCAN's. The spectrum is of independent electrons on a finer mesh, with the empty bands raised by HSE06's shift. Tauc's line is fitted where α is 100,000 to 400,000 per cm. The index is at 1550 nm, from that spectrum alone. The index leaves out the defects' absorption, below the Tauc gap or under 0.25 eV in r²SCAN. A nearly gapless cell's index can be a fifth from the others'.", "check_against_measurements": {"summary": "Against measurements on chalcogenide films and glasses, this method's mean error, and its root-mean-square error in a change, were: density 3% low and 4% (32 cases, and 1 with no value); Young's modulus 14% low and 20% (32 cases); index 7% high and 11% (18 cases); dielectric constant κ 4% high and 24% (8 cases, and 2 with no value); Tauc gap 22% low and 29% (27 cases). Over amorphous materials of all sorts, they were 1% high and 2% for 50 bond lengths, and 1% high and 13% for 53 coordination numbers. Between like materials the Tauc gap did no better than predicting no change. There were too few cases to judge dielectric constant κ. No formation energy or thermal conductivity was compared.", "properties": {"density": {"bar": "met", "least_change_taken_as_resolved": "10%"}, "Young's modulus": {"bar": "missed, with an error in a change of 20%, against a bar of 13% and 44% for predicting no change", "least_change_taken_as_resolved": "22%"}, "refractive index": {"bar": "missed, with an error in a change of 11%, against a bar of 3.5% and 22% for predicting no change", "least_change_taken_as_resolved": "13%"}, "mean bond length": {"bar": "missed, with an error in a change of 2.7% among films, against a bar of 2% and 22% for predicting no change", "least_change_taken_as_resolved": "4%"}, "mean coordination number": {"bar": "missed, with an error in a change of 13% (15% among films), against a bar of 10% and 69% for predicting no change", "least_change_taken_as_resolved": "17%"}}, "failed": {"Tauc gap, between like materials": "an error in a change of 29%, against a bar of 9% and 24% for predicting no change"}}, "atoms_in_the_cell": {"Se": 77, "Si": 23}, "density_g_per_cm3": 3.634, "youngs_modulus_gpa": 9.199, "mean_coordination": 2.48, "mean_bond_length_angstrom": 2.306, "formation_energy_ev_per_atom": -0.245, "static_dielectric_constant": 6.807, "refractive_index": 2.257, "tauc_gap_ev": 1.893, "bulk_modulus_gpa": 8.889, "shear_modulus_gpa": 3.465, "electronic_dielectric_constant": 5.137, "hse06_gap_between_levels_at_gamma_ev": 2.056, "failures": [], "structure_from_the_learned_potential": {"cubic_cell_side_angstrom": 14.583, "positions_angstrom": {"Se": [[11.916, 8.458, 12.823], [2.555, 6.897, 13.986], [4.564, 9.99, 3.227], [5.57, 0.718, 8.835], [12.948, 10.918, 8.113], [8.731, 1.51, 6.879], [7.771, 10.589, 3.003], [11.193, 10.662, 9.673], [14.021, 14.049, 2.268], [6.371, 5.756, 2.574], [8.258, 12.746, 8.551], [9.415, 12.044, 14.518], [4.347, 12.677, 6.085], [3.275, 13.852, 12.635], [10.98, 3.968, 8.498], [2.405, 7.18, 5.36], [9.321, 0.398, 12.478], [11.144, 1.721, 13.267], [9.321, 11.715, 6.701], [2.768, 0.278, 3.725], [9.215, 6.494, 11.161], [12.157, 12.396, 12.321], [5.97, 1.638, 12.467], [5.192, 10.716, 7.032], [9.157, 14.302, 2.938], [0.628, 8.068, 8.431], [5.696, 13.564, 1.961], [0.952, 13.216, 9.77], [14.432, 4.414, 13.81], [11.542, 9.696, 4.458], [10.518, 0.145, 6.189], [6.273, 13.889, 5.441], [8.955, 9.443, 7.385], [10.271, 7.736, 4.285], [5.332, 11.285, 9.293], [6.849, 4.1, 9.584], [9.698, 4.5, 4.085], [1.034, 13.947, 11.988], [3.316, 3.772, 4.269], [12.033, 0.094, 8.047], [3.795, 8.095, 1.443], [12.538, 1.921, 11.4], [8.277, 8.251, 5.557], [2.517, 4.781, 7.929], [2.355, 10.831, 3.192], [11.497, 7.49, 8.117], [8.79, 8.192, 0.162], [0.662, 5.46, 2.495], [5.685, 7.301, 9.761], [8.544, 9.984, 11.723], [0.745, 0.871, 0.896], [2.475, 10.901, 13.954], [6.197, 5.704, 13.138], [2.834, 14.399, 1.368], [5.894, 10.625, 14.24], [3.7, 1.499, 11.85], [4.654, 8.597, 11.483], [5.786, 5.348, 6.187], [9.017, 1.277, 10.31], [14.37, 1.814, 5.356], [3.4, 4.651, 11.293], [8.948, 3.637, 0.76], [3.447, 3.693, 0.479], [13.7, 5.259, 10.264], [3.488, 10.135, 10.201], [13.657, 8.921, 5.201], [0.013, 8.943, 0.848], [1.045, 0.671, 8.511], [14.517, 12.919, 5.679], [0.098, 9.937, 11.523], [10.965, 12.666, 3.344], [10.325, 4.663, 12.236], [12.462, 2.873, 2.074], [13.214, 11.976, 14.393], [13.815, 5.215, 6.329], [6.644, 2.428, 3.642], [11.715, 6.225, 1.309]], "Si": [[7.189, 14.449, 7.454], [5.952, 11.429, 1.829], [1.621, 5.057, 0.496], [4.027, 5.16, 13.421], [5.499, 4.324, 4.153], [0.243, 10.508, 13.726], [8.109, 10.238, 13.974], [12.408, 10.285, 11.571], [3.528, 5.286, 5.965], [1.099, 6.338, 7.034], [7.906, 4.072, 2.723], [10.708, 4.315, 2.055], [9.095, 12.197, 2.158], [13.251, 8.759, 7.448], [5.556, 5.368, 10.936], [12.627, 5.525, 8.258], [11.827, 3.984, 10.619], [6.814, 1.922, 10.355], [2.125, 9.654, 1.247], [9.656, 8.2, 12.615], [13.451, 4.754, 1.26], [14.036, 0.208, 6.939], [0.545, 14.559, 4.191]]}}, "structure_relaxed_by_dft": {"cubic_cell_side_angstrom": 14.54, "positions_angstrom": {"Se": [[11.939, 8.454, 12.773], [2.512, 6.919, 13.924], [4.611, 9.875, 3.251], [5.593, 0.836, 8.644], [12.965, 10.912, 8.109], [8.838, 1.368, 6.734], [7.829, 10.62, 3.008], [11.188, 10.698, 9.634], [14.016, 14.066, 2.293], [6.333, 5.677, 2.522], [8.226, 12.671, 8.554], [9.32, 12.044, 14.4], [4.359, 12.588, 5.991], [3.349, 13.827, 12.573], [10.835, 3.989, 8.499], [2.269, 7.153, 5.348], [9.281, 0.434, 12.378], [11.122, 1.728, 13.205], [9.277, 11.457, 6.825], [2.849, 0.289, 3.698], [9.193, 6.455, 11.164], [12.15, 12.434, 12.312], [6.005, 1.667, 12.338], [5.125, 10.698, 7.099], [9.381, 14.318, 2.848], [0.582, 8.002, 8.47], [5.645, 13.473, 1.909], [0.967, 13.092, 9.83], [14.355, 4.359, 13.75], [11.406, 9.75, 4.62], [10.598, 14.451, 6.186], [6.35, 13.731, 5.363], [8.593, 9.22, 7.425], [10.194, 7.72, 4.331], [5.193, 11.433, 9.332], [6.923, 4.165, 9.556], [9.656, 4.475, 4.098], [1.081, 13.881, 12.026], [3.247, 3.764, 4.214], [12.094, 0.107, 8.054], [3.755, 8.033, 1.472], [12.519, 1.897, 11.335], [8.11, 8.186, 5.433], [2.413, 4.703, 7.871], [2.439, 10.801, 3.245], [11.393, 7.541, 8.096], [8.835, 8.163, 0.185], [0.634, 5.484, 2.456], [5.62, 7.357, 9.647], [8.529, 9.917, 11.677], [0.769, 0.943, 0.903], [2.492, 10.934, 13.973], [6.171, 5.764, 13.05], [2.858, 14.409, 1.33], [5.87, 10.459, 14.235], [3.723, 1.519, 11.768], [4.667, 8.641, 11.43], [5.675, 5.408, 6.134], [9.028, 1.22, 10.179], [14.488, 1.831, 5.418], [3.402, 4.681, 11.189], [8.903, 3.513, 0.795], [3.418, 3.697, 0.398], [13.563, 5.289, 10.254], [3.414, 10.213, 10.266], [13.54, 8.884, 5.169], [0.006, 8.988, 0.908], [1.146, 0.568, 8.545], [14.511, 12.879, 5.65], [0.121, 9.956, 11.523], [11.036, 12.521, 3.262], [10.213, 4.568, 12.241], [12.427, 2.839, 2.096], [13.187, 12.014, 14.384], [13.66, 5.187, 6.339], [6.598, 2.391, 3.726], [11.642, 6.188, 1.299]], "Si": [[7.217, 14.354, 7.373], [5.966, 11.351, 1.84], [1.589, 5.059, 0.456], [4.003, 5.199, 13.322], [5.43, 4.305, 4.136], [0.26, 10.534, 13.73], [8.086, 10.176, 13.927], [12.386, 10.321, 11.547], [3.426, 5.268, 5.921], [1.0, 6.291, 7.037], [7.864, 3.998, 2.748], [10.659, 4.267, 2.066], [9.118, 12.22, 2.096], [13.2, 8.745, 7.441], [5.547, 5.428, 10.836], [12.474, 5.555, 8.258], [11.733, 3.951, 10.609], [6.834, 1.954, 10.219], [2.14, 9.657, 1.289], [9.686, 8.163, 12.59], [13.385, 4.723, 1.246], [14.095, 0.191, 6.951], [0.635, 0.004, 4.192]]}}, "run_times": ["melt and quench on a learned NEP in LAMMPS, and an anneal on PET-MAD-S 1.6, 6 runs (100 atoms): 807 to 1,463 s each on 4 vCPUs (AMD EPYC, Intel Xeon).", "r²SCAN+rVV10 relaxation in VASP, 6 runs (100 atoms): 334 to 3,204 s each on 16 vCPUs (AMD EPYC, Intel Xeon).", "r²SCAN response to a field in VASP, 3 runs (100 atoms): 974 to 1,850 s each on 16 vCPUs (AMD EPYC, Intel Xeon).", "r²SCAN+rVV10 force constants in VASP, 3 runs (100 atoms): 465 to 1,507 s each on 16 vCPUs (AMD EPYC, Intel Xeon).", "r²SCAN+rVV10 elastic constants in VASP, 6 runs (100 atoms): 749 to 1,582 s each on 16 vCPUs (AMD EPYC, Intel Xeon).", "HSE06 levels in VASP, 4 runs (100 atoms): 187 to 1,232 s each on 16 vCPUs (AMD EPYC, Intel Xeon).", "r²SCAN optical spectrum in VASP, 4 runs (100 atoms): 651 to 843 s each on 16 vCPUs (AMD EPYC, Intel Xeon).", "r²SCAN response to a field in VASP, with no result: 358 s on 16 vCPUs (Intel Xeon)."]}